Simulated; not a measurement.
{"material": "WIr on c-BN(110)", "family": "contacts to nitride semiconductors", "design": {"semiconductor": "c-BN", "face": "(110)", "contact": "WIr"}, "name": "WIr on c-BN(110)", "semiconductor": "c-BN", "semiconductor_face": "(110)", "contact": "WIr", "contact_structure": "relaxed from COD 1523681", "contact_space_group": "Pmma", "spin": "none, so any magnetic order is left out", "terminating_element": null, "segregated_element": null, "method": "Periodic cells of alternating semiconductor and contact, each with two interfaces and its own orientation of the contact, which takes the strain. The learned potential PET-MAD chose each cell's endings and arrangement. Our DFT code then relaxed all but the semiconductor's middle in r²SCAN (PAW, 480 eV). A barrier joins r²SCAN's Fermi level to the bulk's HSE06 band edges through the electrostatic potential in that middle, with spin–orbit coupling in the valence edge. It and the interface energy are means of the cell's two interfaces. The interface energy is against the bulk semiconductor and the strained contact, whose strain energy is the learned potential's, at the chemical potentials given, which are in the middle of any range that is left free, and against the pure element for any added atoms. That with no reservoir has each cell at the potentials that favour it least, of those that the two crystals allow. A relaxation has settled once its forces are under 0.12 eV/Å and the next step promises under 0.03 eV, or once they are under 0.35 eV/Å and two steps have gained under 0.03 eV.", "check_against_measurements": {"summary": "This method failed its comparison with measurements on such contacts. Against published electron barriers of 13 contacts on GaN and AlN, it was 1.16 eV off (root mean square), though studies of n-type and p-type layers differ by more than that among themselves. Within one study, the difference between two contacts was 1.00 eV off, which is worse than the 0.42 eV of predicting none. AlGaN₂, BN, most compounds and interface energies are unchecked. That comparison came before the search was made to favour stoichiometric faces, and a rerun of most of its cases was still worse than predicting none. The calculated gaps of GaN and AlN are 3.15 and 5.61 eV, against a measured 3.43 (Liu et al., MRS Proceedings) and 6.02 (Physical Review B 82, 075208, 2010). So these values are this method's, and aren't known to be a real contact's.", "properties": {}}, "notes": ["every interface is clean and at 0 K; the search lets the outer 3 to 4 Å of each crystal mix, which for a reactive metal can take up most or all of the contact, as that may be only 11 Å thick", "the search is short and can miss the lowest arrangement, and the barriers have no image lowering or band bending", "the k-mesh is shifted to leave out the zone's centre, so states at a band's very edge aren't sampled; a negative barrier means that the Fermi level lies in the band, and its size is rough", "VASP supplied the band edges' small steps from the k-mesh to the true extrema, and the spin–orbit shift", "in choosing the cells, any more or less N than a stoichiometric face has was priced at whichever end of the semiconductor's range of chemical potentials favours it least"], "electron_barrier_eV": 3.12, "hole_barrier_eV": 2.66, "hse06_band_gap_eV": 5.78, "interface_energy_J_per_m2": 4.29, "interface_energy_with_no_reservoir_J_per_m2": 4.37, "values_are": "means over the cells", "cells_without_a_result": 0, "barrier_standard_error_eV": 0.16, "barrier_standard_error_is": "from the 0.27 eV by which such a contact's cells usually scatter", "chemical_potentials_against_the_elements_eV": {"B": -1.32, "N": -1.32, "W": -0.3, "Ir": -0.3}, "cells": [{"contact_face": "(111)", "contact_strains_percent": [1.4, -3.0], "area_angstrom2": 55.4, "formula": "B96Ir24N96W24", "electron_barrier_eV": 3.08, "hole_barrier_eV": 2.7, "interface_energy_J_per_m2": 4.46, "rough_electron_barriers_at_the_semiconductors_upper_and_lower_faces_from_the_field_in_its_middle_eV": [3.15, 3.01], "k_mesh": [6, 4, 1], "largest_force_eV_per_angstrom": 0.131, "relaxation_settled": true, "thickest_mixed_layer_angstrom": 0.0, "contact_atoms": 48, "contact_atoms_over_3.6_angstrom_from_the_semiconductors": 32, "structure_from_the_learned_potential": {"lattice_angstrom": [[-5.11, 0.0, 0.0], [-2.555, -10.84, 0.0], [-0.014, 1.071, 33.72]], "species": ["Ir", "W", "W", "Ir", "Ir", "W", "Ir", "W", "Ir", "W", "Ir", "W", "Ir", "Ir", "W", "W", "B", "N", "N", "B", "N", "N", "N", "B", "B", "B", "N", "B", "N", "N", "B", "B", "N", "B", "B", "N", "N", "B", "B", "N", "N", "N", "B", "N", "B", "N", "N", "B", "B", "N", "B", "B", "B", "B", "B", "N", "B", "B", "N", "N", "N", "B", "N", "N", "B", "B", "B", "N", "B", "B", "N", "N", "B", "N", "N", "N", "N", "N", "N", "N", "N", "N", "B", "B", "B", "B", "B", "B", "N", "N", "N", "N", "N", "N", "B", "B", "B", "B", "B", "B", "N", "N", "N", "N", "N", "N", "B", "B", "B", "B", "B", "B", "N", "N", "N", "N", "N", "N", "B", "B", "B", "B", "B", "B", "N", "N", "N", "N", "N", "N", "B", "B", "B", "B", "B", "B", "N", "N", "N", "N", "N", "N", "B", "B", "B", "B", "B", "B", "N", "N", "N", "B", "N", "B", "N", "B", "N", "B", "B", "B", "N", "N", "N", "B", "N", "N", "N", "B", "B", "B", "B", "B", "B", "N", "N", "B", "N", "B", "B", "B", "B", "N", "N", "N", "B", "N", "N", "B", "B", "N", "N", "N", "B", "B", "B", "N", "B", "N", "N", "B", "N", "B", "B", "N", "N", "B", "B", "N", "W", "Ir", "Ir", "W", "W", "W", "Ir", "Ir", "W", "W", "Ir", "Ir", "W", "Ir", "W", "Ir", "W", "W", "Ir", "Ir", "Ir", "Ir", "W", "W", "W", "W", "Ir", "Ir", "Ir", "Ir", "W", "W"], "cartesian_positions_angstrom": [[-2.648, -7.851, -13.866], [-4.508, 0.236, -13.847], [-3.315, -5.163, -13.805], [-3.916, -2.454, -13.714], [-4.49, -9.928, -13.526], [-5.2, -7.172, -13.542], [-5.893, -4.482, -13.464], [-1.377, -1.799, -13.473], [-6.352, -9.011, -11.822], [-1.987, -6.274, -11.778], [-2.609, -3.599, -11.551], [-3.004, -0.829, -11.637], [-4.53, -5.589, -11.437], [-0.497, -0.082, -11.472], [-3.856, -8.243, -11.389], [-5.13, -2.723, -11.264], [-6.394, -8.948, -9.591], [-5.097, -4.47, -9.568], [-2.516, -4.51, -9.565], [-1.239, -5.332, -9.542], [-2.595, -8.147, -9.524], [-2.596, -0.974, -9.529], [-5.057, -8.202, -9.526], [-3.798, -5.31, -9.483], [-3.85, -1.796, -9.477], [-1.32, -1.795, -9.46], [-5.156, -0.994, -9.553], [-3.813, -8.999, -9.341], [-6.406, -9.96, -8.353], [-6.364, -6.331, -8.338], [-5.087, -7.216, -8.316], [-2.551, -7.202, -8.316], [-3.824, -6.313, -8.307], [-5.134, -10.852, -8.302], [-2.537, -3.613, -8.28], [-1.278, -2.727, -8.259], [-3.834, -2.731, -8.271], [-5.099, -3.601, -8.259], [-2.556, -10.856, -8.275], [-3.825, -10.007, -8.268], [-2.552, -8.129, -7.027], [-2.551, -4.531, -7.01], [-6.385, -9.028, -7.029], [-5.107, -4.524, -7.011], [-6.376, -5.427, -7.011], [-2.564, -0.907, -7.007], [-5.106, -8.135, -7.03], [-3.828, -5.425, -7.002], [-1.281, -1.8, -6.984], [-5.108, -0.91, -7.015], [-3.832, -1.808, -6.982], [-3.834, -9.034, -6.987], [-2.548, -7.233, -5.74], [-5.1, -7.236, -5.747], [-5.11, -3.616, -5.726], [-6.378, -6.337, -5.746], [-2.551, -3.618, -5.73], [-5.112, -10.84, -5.735], [-6.39, -9.936, -5.75], [-1.28, -2.713, -5.728], [-3.826, -6.332, -5.744], [-2.552, -10.842, -5.737], [-3.83, -2.723, -5.731], [-3.83, -9.938, -5.73], [-1.278, -5.432, -4.463], [-6.385, -9.029, -4.465], [-3.832, -1.812, -4.459], [-5.112, -8.132, -4.471], [-3.833, -5.431, -4.464], [-1.276, -1.812, -4.454], [-2.555, -4.534, -4.474], [-2.554, -8.136, -4.468], [-3.834, -9.027, -4.458], [-5.113, -4.534, -4.469], [-2.555, -0.912, -4.468], [-5.111, -0.91, -4.472], [-1.278, -2.71, -3.194], [-3.832, -9.936, -3.194], [-3.832, -2.71, -3.194], [-6.387, -9.936, -3.194], [-6.387, -6.323, -3.194], [-3.832, -6.323, -3.194], [0.0, 0.0, -3.194], [-2.555, -7.227, -3.194], [-2.555, 0.0, -3.194], [-5.11, -7.227, -3.194], [-5.11, -3.613, -3.194], [-2.555, -3.613, -3.194], [-5.11, -0.903, -1.916], [-2.555, -8.13, -1.916], [-2.555, -0.903, -1.916], [-5.11, -8.13, -1.916], [-5.11, -4.517, -1.916], [-2.555, -4.517, -1.916], [-6.387, -9.033, -1.916], [-1.278, -5.42, -1.916], [-3.832, -9.033, -1.916], [-3.832, -5.42, -1.916], [-3.832, -1.807, -1.916], [-1.278, -1.807, -1.916], [-6.387, -9.936, -0.639], [-6.387, -6.323, -0.639], [-3.832, -9.936, -0.639], [-3.832, -6.323, -0.639], [-3.832, -2.71, -0.639], [-1.278, -2.71, -0.639], [-5.11, -7.227, -0.639], [-5.11, -3.613, -0.639], [-2.555, -7.227, -0.639], [-2.555, -3.613, -0.639], [-2.555, 0.0, -0.639], [0.0, 0.0, -0.639], [-5.11, -8.13, 0.639], [-5.11, -4.517, 0.639], [-2.555, -8.13, 0.639], [-2.555, -4.517, 0.639], [-2.555, -0.903, 0.639], [-5.11, -0.903, 0.639], [-3.832, -5.42, 0.639], [-3.832, -1.807, 0.639], [-1.278, -5.42, 0.639], [-1.278, -1.807, 0.639], [-3.832, -9.033, 0.639], [-6.387, -9.033, 0.639], [-3.832, -6.323, 1.916], [-3.832, -2.71, 1.916], [-6.387, -6.323, 1.916], [-1.278, -2.71, 1.916], [-3.832, -9.936, 1.916], [-6.387, -9.936, 1.916], [-2.555, -3.613, 1.916], [-2.555, 0.0, 1.916], [-5.11, -3.613, 1.916], [0.0, 0.0, 1.916], [-2.555, -7.227, 1.916], [-5.11, -7.227, 1.916], [-2.555, -4.517, 3.194], [-2.555, -0.903, 3.194], [-5.11, -4.517, 3.194], [-5.11, -0.903, 3.194], [-2.555, -8.13, 3.194], [-5.11, -8.13, 3.194], [-1.278, -1.807, 3.194], [-3.832, -9.033, 3.194], [-3.832, -1.807, 3.194], [-6.387, -9.033, 3.194], [-1.278, -5.42, 3.194], [-3.832, -5.42, 3.194], [-6.382, -6.334, 4.466], [-3.827, -2.714, 4.462], [-1.271, -2.714, 4.469], [-2.549, -3.613, 4.463], [-6.383, -9.936, 4.474], [-2.55, -10.835, 4.465], [-3.831, -9.938, 4.475], [-5.107, -10.839, 4.467], [-3.826, -6.329, 4.475], [-5.102, -3.614, 4.464], [-2.55, -7.229, 4.464], [-5.1, -7.228, 4.469], [-5.103, -0.904, 5.737], [-2.548, -4.523, 5.735], [-2.545, -0.905, 5.743], [-6.378, -5.422, 5.727], [-2.55, -8.133, 5.744], [-5.098, -4.524, 5.74], [-5.101, -8.135, 5.75], [-1.267, -1.81, 5.738], [-3.823, -1.808, 5.728], [-3.822, -5.423, 5.744], [-6.378, -9.033, 5.746], [-3.825, -9.034, 5.75], [-2.544, -3.606, 6.993], [-6.376, -6.324, 6.997], [-3.818, -2.705, 7.0], [-5.094, -10.838, 7.008], [-1.263, -2.713, 7.008], [-5.093, -3.61, 7.008], [-7.65, -10.837, 7.009], [-2.543, -7.225, 7.008], [-5.099, -7.22, 7.017], [-6.372, -9.936, 7.021], [-3.824, -9.933, 7.03], [-3.82, -6.326, 7.034], [-1.269, -5.399, 8.261], [-2.535, -4.523, 8.274], [-5.088, -0.932, 8.278], [-3.809, -1.805, 8.283], [-1.246, -1.814, 8.284], [-2.535, -0.931, 8.302], [-2.544, -8.152, 8.298], [-5.089, -4.536, 8.305], [-6.372, -9.013, 8.297], [-3.821, -5.408, 8.308], [-3.828, -9.009, 8.33], [-5.113, -8.11, 8.344], [-5.098, -10.77, 9.439], [-3.782, -2.769, 9.464], [-6.419, -6.272, 9.496], [-2.494, -3.54, 9.488], [-6.381, -10.0, 9.498], [-2.557, -10.826, 9.495], [-2.514, -7.201, 9.51], [-3.832, -9.999, 9.524], [-1.205, -2.708, 9.53], [-5.151, -7.094, 9.537], [-5.07, -3.576, 9.539], [-3.786, -6.357, 9.597], [-2.415, -5.338, 11.264], [-6.943, -8.047, 11.438], [-3.207, -2.573, 11.446], [-6.365, -10.773, 11.469], [-0.68, -1.833, 11.518], [-4.328, -7.284, 11.671], [-3.785, -9.965, 11.674], [-5.028, -4.531, 11.694], [-6.223, -6.365, 13.419], [-2.345, -0.963, 13.483], [-1.826, -3.641, 13.459], [-5.541, -9.067, 13.519], [-4.408, -2.936, 13.75], [-3.661, -5.709, 13.771], [-3.0, -8.399, 13.805], [-4.947, -0.263, 13.806], [-4.817, -7.402, 15.611], [-1.009, -2.002, 15.652], [-5.479, -4.678, 15.609], [-4.171, -10.114, 15.667], [-2.251, -6.745, 15.916], [-3.553, -1.336, 15.933], [-2.93, -4.004, 15.909], [-6.721, -9.443, 15.954], [-3.405, -8.464, 17.745], [-4.716, -3.051, 17.776], [-4.075, -5.727, 17.74], [-0.213, -0.339, 17.8], [-5.955, -7.804, 18.05], [-2.162, -2.38, 18.08], [-1.519, -5.056, 18.058], [-5.312, -10.509, 18.079]]}, "structure_relaxed_in_r2scan": {"lattice_angstrom": [[-5.11, 0.0, 0.0], [-2.555, -10.84, 0.0], [0.07, 0.805, 33.659]], "species": ["Ir", "W", "W", "Ir", "Ir", "W", "Ir", "W", "Ir", "W", "Ir", "W", "Ir", "Ir", "W", "W", "B", "N", "N", "B", "N", "N", "N", "B", "B", "B", "N", "B", "N", "N", "B", "B", "N", "B", "B", "N", "N", "B", "B", "N", "N", "N", "B", "N", "B", "N", "N", "B", "B", "N", "B", "B", "B", "B", "B", "N", "B", "B", "N", "N", "N", "B", "N", "N", "B", "B", "B", "N", "B", "B", "N", "N", "B", "N", "N", "N", "N", "N", "N", "N", "N", "N", "B", "B", "B", "B", "B", "B", "N", "N", "N", "N", "N", "N", "B", "B", "B", "B", "B", "B", "N", "N", "N", "N", "N", "N", "B", "B", "B", "B", "B", "B", "N", "N", "N", "N", "N", "N", "B", "B", "B", "B", "B", "B", "N", "N", "N", "N", "N", "N", "B", "B", "B", "B", "B", "B", "N", "N", "N", "N", "N", "N", "B", "B", "B", "B", "B", "B", "N", "N", "N", "B", "N", "B", "N", "B", "N", "B", "B", "B", "N", "N", "N", "B", "N", "N", "N", "B", "B", "B", "B", "B", "B", "N", "N", "B", "N", "B", "B", "B", "B", "N", "N", "N", "B", "N", "N", "B", "B", "N", "N", "N", "B", "B", "B", "N", "B", "N", "N", "B", "N", "B", "B", "N", "N", "B", "B", "N", "W", "Ir", "Ir", "W", "W", "W", "Ir", "Ir", "W", "W", "Ir", "Ir", "W", "Ir", "W", "Ir", "W", "W", "Ir", "Ir", "Ir", "Ir", "W", "W", "W", "W", "Ir", "Ir", "Ir", "Ir", "W", "W"], "cartesian_positions_angstrom": [[-2.71, -7.699, -13.854], [-4.546, 0.377, -13.808], [-3.37, -5.039, -13.812], [-3.965, -2.295, -13.7], [-4.519, -9.774, -13.51], [-5.262, -7.012, -13.518], [-5.958, -4.324, -13.476], [-1.416, -1.657, -13.424], [-6.372, -8.823, -11.858], [-2.029, -6.069, -11.786], [-2.634, -3.422, -11.523], [-2.969, -0.619, -11.648], [-4.548, -5.405, -11.472], [-0.519, 0.115, -11.39], [-3.832, -8.097, -11.416], [-5.154, -2.582, -11.324], [-6.398, -8.935, -9.595], [-5.09, -4.455, -9.542], [-2.507, -4.506, -9.579], [-1.211, -5.303, -9.522], [-2.587, -8.134, -9.5], [-2.619, -0.932, -9.532], [-5.053, -8.196, -9.538], [-3.797, -5.308, -9.499], [-3.844, -1.774, -9.501], [-1.371, -1.772, -9.489], [-5.185, -0.993, -9.59], [-3.801, -9.035, -9.413], [-6.408, -9.951, -8.347], [-6.361, -6.313, -8.34], [-5.081, -7.211, -8.349], [-2.554, -7.188, -8.328], [-3.82, -6.296, -8.313], [-5.142, -10.837, -8.313], [-2.543, -3.6, -8.293], [-1.294, -2.708, -8.274], [-3.833, -2.715, -8.284], [-5.105, -3.576, -8.286], [-2.562, -10.85, -8.289], [-3.835, -9.998, -8.273], [-2.555, -8.12, -7.028], [-2.55, -4.519, -7.025], [-6.395, -9.023, -7.045], [-5.109, -4.507, -7.017], [-6.376, -5.416, -7.028], [-2.566, -0.901, -7.011], [-5.107, -8.131, -7.038], [-3.831, -5.413, -7.02], [-1.287, -1.797, -7.001], [-5.106, -0.91, -7.019], [-3.828, -1.806, -6.999], [-3.832, -9.032, -7.009], [-2.554, -7.228, -5.753], [-5.11, -7.23, -5.757], [-5.11, -3.612, -5.74], [-6.386, -6.324, -5.754], [-2.552, -3.618, -5.741], [-5.114, -10.837, -5.743], [-6.389, -9.934, -5.758], [-1.28, -2.709, -5.738], [-3.833, -6.324, -5.75], [-2.555, -10.834, -5.743], [-3.83, -2.715, -5.736], [-3.834, -9.935, -5.741], [-1.276, -5.421, -4.472], [-6.388, -9.032, -4.475], [-3.832, -1.805, -4.464], [-5.11, -8.13, -4.473], [-3.835, -5.422, -4.471], [-1.278, -1.805, -4.465], [-2.556, -4.52, -4.469], [-2.553, -8.127, -4.47], [-3.831, -9.031, -4.467], [-5.111, -4.516, -4.469], [-2.556, -0.903, -4.466], [-5.109, -0.902, -4.469], [-1.278, -2.71, -3.194], [-3.832, -9.936, -3.194], [-3.832, -2.71, -3.194], [-6.387, -9.936, -3.194], [-6.387, -6.323, -3.194], [-3.832, -6.323, -3.194], [0.0, 0.0, -3.194], [-2.555, -7.227, -3.194], [-2.555, 0.0, -3.194], [-5.11, -7.227, -3.194], [-5.11, -3.613, -3.194], [-2.555, -3.613, -3.194], [-5.11, -0.903, -1.916], [-2.555, -8.13, -1.916], [-2.555, -0.903, -1.916], [-5.11, -8.13, -1.916], [-5.11, -4.517, -1.916], [-2.555, -4.517, -1.916], [-6.387, -9.033, -1.916], [-1.278, -5.42, -1.916], [-3.832, -9.033, -1.916], [-3.832, -5.42, -1.916], [-3.832, -1.807, -1.916], [-1.278, -1.807, -1.916], [-6.387, -9.936, -0.639], [-6.387, -6.323, -0.639], [-3.832, -9.936, -0.639], [-3.832, -6.323, -0.639], [-3.832, -2.71, -0.639], [-1.278, -2.71, -0.639], [-5.11, -7.227, -0.639], [-5.11, -3.613, -0.639], [-2.555, -7.227, -0.639], [-2.555, -3.613, -0.639], [-2.555, 0.0, -0.639], [0.0, 0.0, -0.639], [-5.11, -8.13, 0.639], [-5.11, -4.517, 0.639], [-2.555, -8.13, 0.639], [-2.555, -4.517, 0.639], [-2.555, -0.903, 0.639], [-5.11, -0.903, 0.639], [-3.832, -5.42, 0.639], [-3.832, -1.807, 0.639], [-1.278, -5.42, 0.639], [-1.278, -1.807, 0.639], [-3.832, -9.033, 0.639], [-6.387, -9.033, 0.639], [-3.832, -6.323, 1.916], [-3.832, -2.71, 1.916], [-6.387, -6.323, 1.916], [-1.278, -2.71, 1.916], [-3.832, -9.936, 1.916], [-6.387, -9.936, 1.916], [-2.555, -3.613, 1.916], [-2.555, 0.0, 1.916], [-5.11, -3.613, 1.916], [0.0, 0.0, 1.916], [-2.555, -7.227, 1.916], [-5.11, -7.227, 1.916], [-2.555, -4.517, 3.194], [-2.555, -0.903, 3.194], [-5.11, -4.517, 3.194], [-5.11, -0.903, 3.194], [-2.555, -8.13, 3.194], [-5.11, -8.13, 3.194], [-1.278, -1.807, 3.194], [-3.832, -9.033, 3.194], [-3.832, -1.807, 3.194], [-6.387, -9.033, 3.194], [-1.278, -5.42, 3.194], [-3.832, -5.42, 3.194], [-6.389, -6.323, 4.464], [-3.835, -2.708, 4.469], [-1.277, -2.71, 4.47], [-2.557, -3.611, 4.468], [-6.387, -9.937, 4.47], [-2.557, -10.838, 4.469], [-3.834, -9.936, 4.469], [-5.109, -10.84, 4.469], [-3.831, -6.324, 4.471], [-5.11, -3.615, 4.473], [-2.555, -7.228, 4.469], [-5.11, -7.224, 4.469], [-5.11, -0.902, 5.746], [-2.556, -4.517, 5.74], [-2.553, -0.904, 5.748], [-6.388, -5.422, 5.742], [-2.556, -8.134, 5.743], [-5.108, -4.52, 5.75], [-5.112, -8.13, 5.746], [-1.275, -1.81, 5.749], [-3.832, -1.807, 5.748], [-3.833, -5.421, 5.751], [-6.387, -9.033, 5.744], [-3.836, -9.031, 5.746], [-2.558, -3.611, 7.015], [-6.391, -6.325, 7.004], [-3.829, -2.707, 7.018], [-5.102, -10.835, 7.013], [-1.273, -2.714, 7.021], [-5.104, -3.617, 7.031], [-7.666, -10.834, 7.019], [-2.556, -7.226, 7.013], [-5.12, -7.22, 7.023], [-6.385, -9.939, 7.024], [-3.836, -9.929, 7.025], [-3.836, -6.333, 7.033], [-1.291, -5.405, 8.283], [-2.555, -4.532, 8.29], [-5.098, -0.906, 8.309], [-3.819, -1.792, 8.314], [-1.248, -1.806, 8.313], [-2.543, -0.911, 8.308], [-2.557, -8.151, 8.284], [-5.104, -4.549, 8.312], [-6.39, -9.018, 8.291], [-3.839, -5.428, 8.326], [-3.842, -8.991, 8.316], [-5.134, -8.116, 8.327], [-5.077, -10.744, 9.447], [-3.795, -2.77, 9.469], [-6.454, -6.273, 9.503], [-2.504, -3.55, 9.493], [-6.39, -9.966, 9.574], [-2.582, -10.769, 9.492], [-2.534, -7.233, 9.528], [-3.834, -9.963, 9.507], [-1.207, -2.722, 9.523], [-5.214, -7.14, 9.574], [-5.08, -3.601, 9.561], [-3.821, -6.387, 9.612], [-2.438, -5.464, 11.293], [-6.854, -8.281, 11.333], [-3.236, -2.758, 11.469], [-6.275, -10.995, 11.497], [-0.778, -2.135, 11.625], [-4.239, -7.51, 11.654], [-3.684, -10.185, 11.643], [-5.005, -4.724, 11.704], [-6.143, -6.566, 13.378], [-2.32, -1.114, 13.488], [-1.743, -3.839, 13.449], [-5.454, -9.24, 13.453], [-4.305, -3.12, 13.791], [-3.577, -5.888, 13.74], [-2.925, -8.554, 13.802], [-4.896, -0.447, 13.774], [-4.752, -7.575, 15.576], [-0.956, -2.154, 15.642], [-5.426, -4.852, 15.572], [-4.12, -10.269, 15.621], [-2.188, -6.892, 15.884], [-3.503, -1.48, 15.919], [-2.872, -4.155, 15.914], [-6.672, -9.592, 15.915], [-3.341, -8.611, 17.691], [-4.673, -3.196, 17.718], [-4.034, -5.886, 17.694], [-0.169, -0.462, 17.762], [-5.903, -7.938, 18.024], [-2.116, -2.494, 18.05], [-1.477, -5.185, 18.02], [-5.283, -10.642, 18.045]]}}, {"contact_face": "(100)", "contact_strains_percent": [5.9, -2.1], "area_angstrom2": 55.4, "formula": "B96Ir24N96W24", "electron_barrier_eV": 3.14, "hole_barrier_eV": 2.65, "interface_energy_J_per_m2": 3.76, "k_mesh": [6, 4, 1], "largest_force_eV_per_angstrom": 0.343, "relaxation_settled": true, "thickest_mixed_layer_angstrom": 0.0, "contact_atoms": 48, "contact_atoms_over_3.6_angstrom_from_the_semiconductors": 32, "structure_from_the_learned_potential": {"lattice_angstrom": [[5.11, 0.0, 0.0], [0.0, 10.84, 0.0], [2.325, -2.673, 33.995]], "species": ["Ir", "Ir", "Ir", "W", "W", "W", "Ir", "W", "Ir", "W", "W", "W", "Ir", "Ir", "W", "Ir", "N", "N", "B", "B", "B", "B", "N", "N", "N", "B", "B", "N", "N", "N", "B", "B", "B", "N", "N", "B", "B", "N", "N", "B", "N", "N", "B", "N", "B", "N", "N", "B", "N", "B", "B", "B", "B", "B", "B", "B", "N", "B", "N", "B", "N", "N", "N", "N", "B", "N", "B", "N", "N", "B", "N", "N", "B", "B", "B", "N", "N", "N", "N", "N", "N", "N", "B", "B", "B", "B", "B", "B", "N", "N", "N", "N", "N", "N", "B", "B", "B", "B", "B", "B", "N", "N", "N", "N", "N", "N", "B", "B", "B", "B", "B", "B", "N", "N", "N", "N", "N", "N", "B", "B", "B", "B", "B", "B", "N", "N", "N", "N", "N", "N", "B", "B", "B", "B", "B", "B", "N", "N", "N", "N", "N", "N", "B", "B", "B", "B", "B", "B", "N", "N", "N", "N", "B", "B", "B", "B", "N", "B", "N", "B", "N", "N", "B", "B", "N", "N", "B", "N", "B", "N", "B", "B", "B", "N", "B", "B", "N", "N", "N", "B", "B", "B", "N", "N", "B", "B", "N", "N", "B", "N", "N", "B", "B", "B", "N", "N", "N", "B", "B", "N", "N", "N", "B", "B", "B", "B", "N", "N", "Ir", "W", "Ir", "Ir", "W", "W", "W", "Ir", "W", "Ir", "W", "W", "W", "Ir", "Ir", "Ir", "W", "W", "W", "W", "Ir", "Ir", "Ir", "Ir", "W", "W", "W", "W", "Ir", "Ir", "Ir", "Ir"], "cartesian_positions_angstrom": [[4.201, 4.973, -13.725], [4.186, 7.681, -13.703], [4.275, 10.401, -13.689], [1.651, 9.02, -13.691], [1.657, 6.344, -13.672], [1.641, 3.613, -13.668], [4.25, 2.252, -13.66], [1.61, 0.899, -13.658], [2.529, 10.367, -11.612], [5.032, 6.333, -11.593], [5.064, 3.624, -11.582], [5.053, 9.07, -11.571], [2.378, 4.961, -11.532], [2.505, 2.26, -11.514], [5.043, 0.875, -11.408], [2.493, 7.69, -11.262], [5.108, 2.655, -9.598], [5.11, 9.887, -9.577], [1.312, 5.508, -9.541], [3.825, 5.51, -9.529], [1.324, 9.046, -9.527], [3.789, 9.072, -9.503], [2.549, 9.92, -9.5], [0.007, 6.303, -9.508], [2.572, 6.369, -9.503], [1.292, 1.852, -9.472], [3.814, 1.851, -9.468], [2.553, 2.636, -9.452], [3.83, 4.513, -8.338], [1.279, 4.51, -8.335], [5.109, 3.632, -8.311], [2.555, 3.639, -8.306], [5.111, 10.816, -8.293], [1.266, 0.865, -8.288], [3.839, 0.866, -8.29], [2.552, -0.003, -8.284], [5.115, 7.243, -8.286], [3.834, 8.125, -8.285], [1.283, 8.116, -8.283], [2.563, 7.248, -8.262], [5.108, 2.721, -7.033], [2.551, 2.714, -7.02], [3.835, 5.426, -7.012], [0.002, 6.318, -7.018], [1.283, 5.424, -7.014], [5.11, 9.916, -7.012], [2.56, 6.324, -7.015], [1.273, 1.816, -7.006], [2.548, 9.931, -7.004], [3.832, 1.814, -7.002], [1.278, 9.022, -6.997], [3.828, 9.03, -6.995], [0.001, 3.621, -5.739], [2.554, 3.621, -5.739], [5.111, -0.0, -5.737], [5.105, 7.217, -5.731], [1.276, 4.522, -5.751], [2.551, 7.221, -5.732], [3.833, 4.522, -5.751], [2.558, 0.005, -5.734], [3.838, 0.91, -5.742], [1.272, 8.116, -5.739], [1.275, 0.909, -5.748], [3.827, 8.121, -5.738], [1.28, 5.424, -4.461], [0.003, 2.717, -4.473], [3.84, 1.813, -4.46], [2.559, 6.326, -4.468], [5.11, 9.935, -4.468], [3.836, 5.422, -4.457], [5.11, 6.322, -4.463], [2.558, 2.713, -4.473], [1.278, 9.03, -4.465], [3.833, 9.032, -4.462], [1.278, 1.812, -4.46], [2.554, 9.938, -4.467], [3.832, 4.517, -3.194], [3.832, 8.13, -3.194], [3.832, 0.903, -3.194], [1.278, 4.517, -3.194], [1.278, 8.13, -3.194], [1.278, 0.903, -3.194], [0.0, 7.227, -3.194], [0.0, 0.0, -3.194], [0.0, 3.613, -3.194], [2.555, 7.227, -3.194], [2.555, 0.0, -3.194], [2.555, 3.613, -3.194], [0.0, 6.323, -1.916], [0.0, 9.936, -1.916], [0.0, 2.71, -1.916], [2.555, 6.323, -1.916], [2.555, 9.936, -1.916], [2.555, 2.71, -1.916], [1.278, 9.033, -1.916], [1.278, 1.807, -1.916], [1.278, 5.42, -1.916], [3.832, 9.033, -1.916], [3.832, 1.807, -1.916], [3.832, 5.42, -1.916], [1.278, 8.13, -0.639], [1.278, 0.903, -0.639], [1.278, 4.517, -0.639], [3.832, 8.13, -0.639], [3.832, 0.903, -0.639], [3.832, 4.517, -0.639], [2.555, 0.0, -0.639], [2.555, 3.613, -0.639], [2.555, 7.227, -0.639], [5.11, 0.0, -0.639], [5.11, 3.613, -0.639], [5.11, 7.227, -0.639], [2.555, 9.936, 0.639], [2.555, 2.71, 0.639], [2.555, 6.323, 0.639], [0.0, 9.936, 0.639], [0.0, 2.71, 0.639], [0.0, 6.323, 0.639], [3.832, 1.807, 0.639], [3.832, 5.42, 0.639], [3.832, 9.033, 0.639], [1.278, 1.807, 0.639], [1.278, 5.42, 0.639], [1.278, 9.033, 0.639], [3.832, 0.903, 1.916], [3.832, 4.517, 1.916], [3.832, 8.13, 1.916], [1.278, 0.903, 1.916], [1.278, 4.517, 1.916], [1.278, 8.13, 1.916], [0.0, 3.613, 1.916], [0.0, 7.227, 1.916], [0.0, 0.0, 1.916], [2.555, 3.613, 1.916], [2.555, 7.227, 1.916], [2.555, 0.0, 1.916], [0.0, 2.71, 3.194], [0.0, 6.323, 3.194], [0.0, 9.936, 3.194], [2.555, 2.71, 3.194], [2.555, 6.323, 3.194], [2.555, 9.936, 3.194], [1.278, 5.42, 3.194], [1.278, 9.033, 3.194], [1.278, 1.807, 3.194], [3.832, 5.42, 3.194], [3.832, 9.033, 3.194], [3.832, 1.807, 3.194], [1.275, 0.898, 4.463], [1.281, 4.518, 4.467], [1.28, 8.131, 4.464], [3.835, 0.898, 4.464], [2.555, 7.225, 4.466], [0.006, 3.611, 4.462], [2.557, -0.002, 4.466], [5.116, 7.227, 4.465], [3.837, 4.515, 4.471], [2.559, 3.612, 4.461], [3.833, 8.125, 4.467], [0.001, -0.006, 4.466], [0.002, 2.705, 5.742], [5.107, 6.324, 5.745], [1.28, 1.799, 5.729], [1.278, 5.421, 5.737], [2.56, 2.701, 5.738], [2.556, 6.326, 5.748], [3.839, 1.796, 5.734], [2.555, 9.928, 5.752], [3.832, 5.422, 5.737], [-0.003, 9.929, 5.755], [3.833, 9.024, 5.743], [1.277, 9.025, 5.741], [0.003, 3.613, 6.999], [1.28, 4.509, 7.004], [2.557, 3.609, 6.998], [5.11, 7.222, 7.007], [3.834, 4.503, 7.012], [1.277, 0.89, 7.01], [3.834, 0.89, 7.016], [2.556, 7.223, 7.01], [0.0, -0.006, 7.019], [2.559, -0.008, 7.017], [3.832, 8.124, 7.036], [1.276, 8.12, 7.022], [1.278, 1.825, 8.255], [1.282, 5.417, 8.278], [2.554, 2.695, 8.277], [5.102, 6.281, 8.283], [3.83, 1.819, 8.282], [0.001, 2.698, 8.279], [2.565, 6.285, 8.293], [3.831, 5.398, 8.292], [3.834, 9.043, 8.309], [1.275, 9.041, 8.311], [0.001, 9.92, 8.347], [2.548, 9.912, 8.334], [1.28, 8.04, 9.462], [2.548, 7.273, 9.463], [0.016, 7.259, 9.461], [1.266, 0.948, 9.499], [1.287, 4.504, 9.494], [3.818, 0.885, 9.507], [0.048, 3.656, 9.492], [0.005, 0.099, 9.525], [2.508, 3.627, 9.52], [2.521, 0.08, 9.536], [3.833, 4.462, 9.565], [3.84, 8.066, 9.6], [1.353, 2.3, 11.257], [3.905, 6.35, 11.376], [1.468, 10.412, 11.523], [1.325, 7.725, 11.535], [3.894, 3.69, 11.571], [3.88, 9.074, 11.575], [3.911, 0.961, 11.593], [1.301, 4.987, 11.596], [2.231, 6.351, 13.643], [4.694, 7.714, 13.655], [2.2, 9.074, 13.664], [2.178, 0.961, 13.667], [2.183, 3.634, 13.674], [4.678, 5.022, 13.681], [4.766, 2.299, 13.702], [4.742, 10.434, 13.715], [3.933, 6.375, 15.921], [3.947, 9.072, 15.914], [3.928, 0.944, 15.898], [3.931, 3.659, 15.891], [1.427, 5.012, 15.873], [1.418, 7.712, 15.872], [1.442, 10.43, 15.896], [1.431, 2.301, 15.918], [2.224, 6.366, 18.078], [2.231, 9.071, 18.063], [2.226, 0.936, 18.094], [2.234, 3.659, 18.094], [4.737, 5.01, 18.077], [4.752, 7.723, 18.116], [4.742, 10.424, 18.109], [4.705, 2.3, 18.091]]}, "structure_relaxed_in_r2scan": {"lattice_angstrom": [[5.11, 0.0, 0.0], [0.0, 10.84, 0.0], [2.293, -2.617, 34.011]], "species": ["Ir", "Ir", "Ir", "W", "W", "W", "Ir", "W", "Ir", "W", "W", "W", "Ir", "Ir", "W", "Ir", "N", "N", "B", "B", "B", "B", "N", "N", "N", "B", "B", "N", "N", "N", "B", "B", "B", "N", "N", "B", "B", "N", "N", "B", "N", "N", "B", "N", "B", "N", "N", "B", "N", "B", "B", "B", "B", "B", "B", "B", "N", "B", "N", "B", "N", "N", "N", "N", "B", "N", "B", "N", "N", "B", "N", "N", "B", "B", "B", "N", "N", "N", "N", "N", "N", "N", "B", "B", "B", "B", "B", "B", "N", "N", "N", "N", "N", "N", "B", "B", "B", "B", "B", "B", "N", "N", "N", "N", "N", "N", "B", "B", "B", "B", "B", "B", "N", "N", "N", "N", "N", "N", "B", "B", "B", "B", "B", "B", "N", "N", "N", "N", "N", "N", "B", "B", "B", "B", "B", "B", "N", "N", "N", "N", "N", "N", "B", "B", "B", "B", "B", "B", "N", "N", "N", "N", "B", "B", "B", "B", "N", "B", "N", "B", "N", "N", "B", "B", "N", "N", "B", "N", "B", "N", "B", "B", "B", "N", "B", "B", "N", "N", "N", "B", "B", "B", "N", "N", "B", "B", "N", "N", "B", "N", "N", "B", "B", "B", "N", "N", "N", "B", "B", "N", "N", "N", "B", "B", "B", "B", "N", "N", "Ir", "W", "Ir", "Ir", "W", "W", "W", "Ir", "W", "Ir", "W", "W", "W", "Ir", "Ir", "Ir", "W", "W", "W", "W", "Ir", "Ir", "Ir", "Ir", "W", "W", "W", "W", "Ir", "Ir", "Ir", "Ir"], "cartesian_positions_angstrom": [[4.223, 4.774, -13.727], [4.199, 7.487, -13.7], [4.266, 10.201, -13.718], [1.642, 8.837, -13.711], [1.654, 6.149, -13.662], [1.634, 3.422, -13.665], [4.231, 2.067, -13.68], [1.614, 0.725, -13.685], [2.492, 10.193, -11.644], [5.027, 6.119, -11.602], [5.048, 3.411, -11.591], [5.035, 8.846, -11.587], [2.374, 4.787, -11.535], [2.483, 2.071, -11.465], [5.051, 0.626, -11.545], [2.495, 7.512, -11.341], [5.11, 2.699, -9.528], [5.106, 9.874, -9.628], [1.307, 5.485, -9.531], [3.82, 5.495, -9.498], [1.32, 9.053, -9.524], [3.784, 9.074, -9.502], [2.548, 9.905, -9.514], [0.0, 6.272, -9.517], [2.56, 6.36, -9.502], [1.282, 1.88, -9.478], [3.832, 1.878, -9.483], [2.559, 2.632, -9.46], [3.828, 4.506, -8.307], [1.288, 4.505, -8.311], [5.113, 3.631, -8.3], [2.555, 3.631, -8.311], [5.109, 10.814, -8.32], [1.263, 0.867, -8.318], [3.84, 0.862, -8.325], [2.548, -0.002, -8.317], [5.111, 7.222, -8.312], [3.842, 8.122, -8.295], [1.27, 8.11, -8.296], [2.559, 7.251, -8.269], [5.102, 2.709, -7.018], [2.557, 2.705, -7.014], [3.831, 5.428, -7.016], [-0.0, 6.325, -7.01], [1.275, 5.422, -7.022], [5.116, 9.929, -7.024], [2.55, 6.327, -7.002], [1.271, 1.809, -7.02], [2.556, 9.935, -7.013], [3.832, 1.8, -7.023], [1.279, 9.03, -7.022], [3.838, 9.036, -7.014], [-0.004, 3.611, -5.745], [2.552, 3.614, -5.741], [5.107, -0.003, -5.747], [5.106, 7.231, -5.74], [1.272, 4.514, -5.746], [2.553, 7.233, -5.734], [3.831, 4.512, -5.752], [2.555, 0.002, -5.744], [3.836, 0.904, -5.747], [1.274, 8.134, -5.742], [1.271, 0.9, -5.752], [3.83, 8.136, -5.738], [1.282, 5.424, -4.468], [0.003, 2.709, -4.47], [3.831, 1.812, -4.467], [2.559, 6.327, -4.464], [5.115, 9.937, -4.469], [3.829, 5.416, -4.472], [5.107, 6.32, -4.469], [2.553, 2.712, -4.469], [1.281, 9.034, -4.466], [3.836, 9.038, -4.465], [1.28, 1.806, -4.47], [2.557, 9.938, -4.468], [3.832, 4.517, -3.194], [3.832, 8.13, -3.194], [3.832, 0.903, -3.194], [1.278, 4.517, -3.194], [1.278, 8.13, -3.194], [1.278, 0.903, -3.194], [0.0, 7.227, -3.194], [0.0, 0.0, -3.194], [0.0, 3.613, -3.194], [2.555, 7.227, -3.194], [2.555, 0.0, -3.194], [2.555, 3.613, -3.194], [0.0, 6.323, -1.916], [0.0, 9.936, -1.916], [0.0, 2.71, -1.916], [2.555, 6.323, -1.916], [2.555, 9.936, -1.916], [2.555, 2.71, -1.916], [1.278, 9.033, -1.916], [1.278, 1.807, -1.916], [1.278, 5.42, -1.916], [3.832, 9.033, -1.916], [3.832, 1.807, -1.916], [3.832, 5.42, -1.916], [1.278, 8.13, -0.639], [1.278, 0.903, -0.639], [1.278, 4.517, -0.639], [3.832, 8.13, -0.639], [3.832, 0.903, -0.639], [3.832, 4.517, -0.639], [2.555, 0.0, -0.639], [2.555, 3.613, -0.639], [2.555, 7.227, -0.639], [5.11, 0.0, -0.639], [5.11, 3.613, -0.639], [5.11, 7.227, -0.639], [2.555, 9.936, 0.639], [2.555, 2.71, 0.639], [2.555, 6.323, 0.639], [0.0, 9.936, 0.639], [0.0, 2.71, 0.639], [0.0, 6.323, 0.639], [3.832, 1.807, 0.639], [3.832, 5.42, 0.639], [3.832, 9.033, 0.639], [1.278, 1.807, 0.639], [1.278, 5.42, 0.639], [1.278, 9.033, 0.639], [3.832, 0.903, 1.916], [3.832, 4.517, 1.916], [3.832, 8.13, 1.916], [1.278, 0.903, 1.916], [1.278, 4.517, 1.916], [1.278, 8.13, 1.916], [0.0, 3.613, 1.916], [0.0, 7.227, 1.916], [0.0, 0.0, 1.916], [2.555, 3.613, 1.916], [2.555, 7.227, 1.916], [2.555, 0.0, 1.916], [0.0, 2.71, 3.194], [0.0, 6.323, 3.194], [0.0, 9.936, 3.194], [2.555, 2.71, 3.194], [2.555, 6.323, 3.194], [2.555, 9.936, 3.194], [1.278, 5.42, 3.194], [1.278, 9.033, 3.194], [1.278, 1.807, 3.194], [3.832, 5.42, 3.194], [3.832, 9.033, 3.194], [3.832, 1.807, 3.194], [1.278, 0.907, 4.467], [1.28, 4.522, 4.471], [1.28, 8.134, 4.476], [3.833, 0.901, 4.468], [2.557, 7.225, 4.472], [0.004, 3.613, 4.471], [2.553, -0.002, 4.473], [5.113, 7.225, 4.473], [3.832, 4.516, 4.47], [2.554, 3.611, 4.47], [3.836, 8.128, 4.467], [0.003, -0.001, 4.47], [-0.003, 2.704, 5.742], [5.108, 6.318, 5.754], [1.28, 1.812, 5.736], [1.279, 5.419, 5.751], [2.556, 2.707, 5.741], [2.56, 6.319, 5.754], [3.829, 1.804, 5.745], [2.557, 9.927, 5.749], [3.833, 5.415, 5.752], [0.001, 9.93, 5.748], [3.834, 9.031, 5.742], [1.279, 9.031, 5.754], [-0.003, 3.612, 7.013], [1.278, 4.512, 7.017], [2.556, 3.61, 7.014], [5.108, 7.228, 7.022], [3.831, 4.509, 7.03], [1.287, 0.908, 7.004], [3.837, 0.904, 7.022], [2.56, 7.227, 7.021], [0.008, 0.007, 7.015], [2.561, 0.001, 7.019], [3.833, 8.134, 7.021], [1.279, 8.126, 7.027], [1.277, 1.833, 8.269], [1.284, 5.42, 8.314], [2.557, 2.703, 8.292], [5.104, 6.288, 8.321], [3.829, 1.819, 8.315], [-0.002, 2.706, 8.296], [2.568, 6.29, 8.319], [3.835, 5.396, 8.327], [3.833, 9.056, 8.301], [1.281, 9.062, 8.316], [0.005, 9.932, 8.315], [2.55, 9.931, 8.314], [1.282, 8.056, 9.458], [2.552, 7.3, 9.476], [0.012, 7.303, 9.476], [1.282, 0.946, 9.509], [1.278, 4.5, 9.513], [3.841, 0.867, 9.516], [0.044, 3.658, 9.508], [0.016, 0.083, 9.508], [2.496, 3.631, 9.533], [2.54, 0.074, 9.532], [3.825, 4.455, 9.622], [3.836, 8.115, 9.539], [1.354, 2.173, 11.314], [3.896, 6.158, 11.536], [1.456, 10.29, 11.539], [1.346, 7.579, 11.487], [3.903, 3.525, 11.598], [3.889, 8.923, 11.584], [3.919, 0.797, 11.611], [1.339, 4.849, 11.636], [2.222, 6.228, 13.677], [4.705, 7.578, 13.68], [2.198, 8.937, 13.664], [2.183, 0.818, 13.67], [2.181, 3.504, 13.711], [4.679, 4.871, 13.714], [4.752, 2.157, 13.7], [4.717, 10.285, 13.729], [3.915, 6.224, 15.941], [3.919, 8.92, 15.938], [3.913, 0.816, 15.932], [3.906, 3.51, 15.941], [1.378, 4.869, 15.88], [1.393, 7.576, 15.882], [1.414, 10.293, 15.878], [1.381, 2.162, 15.909], [2.211, 6.226, 18.068], [2.218, 8.934, 18.063], [2.216, 0.79, 18.076], [2.209, 3.532, 18.083], [4.731, 4.868, 18.114], [4.751, 7.58, 18.129], [4.746, 10.288, 18.117], [4.708, 2.159, 18.137]]}}, {"contact_face": "(101)", "contact_strains_percent": [3.1, -1.5], "area_angstrom2": 55.4, "formula": "B96Ir30N96W24", "electron_barrier_eV": 3.14, "hole_barrier_eV": 2.64, "interface_energy_J_per_m2": 4.64, "rough_electron_barriers_at_the_semiconductors_upper_and_lower_faces_from_the_field_in_its_middle_eV": [3.21, 3.06], "k_mesh": [4, 4, 1], "largest_force_eV_per_angstrom": 0.29, "relaxation_settled": true, "thickest_mixed_layer_angstrom": 0.0, "contact_atoms": 54, "contact_atoms_over_3.6_angstrom_from_the_semiconductors": 36, "structure_from_the_learned_potential": {"lattice_angstrom": [[0.0, 7.227, 0.0], [-7.665, -3.613, 0.0], [-3.002, -4.951, 35.867]], "species": ["Ir", "Ir", "Ir", "W", "W", "W", "W", "W", "W", "Ir", "Ir", "Ir", "Ir", "Ir", "Ir", "N", "N", "B", "N", "N", "B", "B", "B", "N", "N", "B", "B", "B", "N", "B", "B", "N", "N", "N", "B", "B", "N", "N", "B", "N", "B", "N", "N", "B", "B", "N", "N", "B", "N", "B", "B", "B", "B", "B", "N", "B", "N", "N", "N", "N", "B", "B", "N", "N", "N", "B", "B", "B", "B", "B", "N", "N", "B", "N", "N", "N", "N", "N", "N", "N", "N", "B", "B", "B", "B", "B", "B", "N", "N", "N", "N", "N", "N", "B", "B", "B", "B", "B", "B", "N", "N", "N", "N", "N", "N", "B", "B", "B", "B", "B", "B", "N", "N", "N", "N", "N", "N", "B", "B", "B", "B", "B", "B", "N", "N", "N", "N", "N", "N", "B", "B", "B", "B", "B", "B", "N", "N", "N", "N", "N", "N", "B", "B", "B", "B", "B", "B", "N", "N", "B", "N", "N", "N", "B", "B", "N", "B", "B", "B", "N", "N", "B", "B", "N", "B", "N", "B", "N", "N", "B", "B", "B", "B", "B", "B", "N", "N", "N", "B", "N", "N", "B", "N", "B", "N", "N", "N", "B", "B", "N", "B", "B", "B", "N", "N", "B", "B", "N", "N", "B", "B", "N", "B", "N", "N", "B", "N", "Ir", "Ir", "Ir", "Ir", "Ir", "Ir", "W", "W", "W", "W", "W", "W", "Ir", "Ir", "Ir", "Ir", "Ir", "Ir", "W", "W", "W", "W", "W", "W", "Ir", "Ir", "Ir", "Ir", "Ir", "Ir", "W", "W", "W", "W", "W", "W", "Ir", "Ir", "Ir"], "cartesian_positions_angstrom": [[-2.569, -0.569, -14.48], [-5.126, -1.76, -14.423], [-0.034, 0.619, -14.438], [-5.594, 3.097, -13.329], [-0.58, 5.395, -13.325], [-3.035, 4.188, -13.253], [-4.396, 0.421, -12.8], [-7.157, -0.934, -12.781], [-1.984, 1.615, -12.768], [-2.461, -0.804, -11.694], [-7.604, -3.332, -11.593], [-6.403, 1.28, -11.577], [-5.025, -1.891, -11.552], [-4.049, 2.626, -11.339], [-1.223, 3.883, -11.273], [-7.67, 2.724, -9.58], [-2.563, -0.983, -9.568], [-1.257, 5.443, -9.564], [-0.044, 2.675, -9.544], [-5.134, -0.974, -9.536], [-6.409, -1.732, -9.54], [-6.391, 1.899, -9.526], [-3.867, -1.724, -9.47], [-5.074, 2.654, -9.471], [-2.546, 2.652, -9.468], [-1.276, 1.935, -9.345], [-3.82, 1.906, -9.318], [-5.128, 0.003, -8.327], [-6.403, -2.731, -8.338], [-7.667, -3.618, -8.322], [-2.552, -0.026, -8.321], [-6.395, 0.888, -8.325], [-1.288, 0.866, -8.321], [-3.83, 4.491, -8.316], [-5.112, 3.631, -8.3], [-7.668, 0.005, -8.29], [-1.265, 4.508, -8.292], [-3.83, 0.84, -8.307], [-2.544, 3.636, -8.266], [-5.118, -0.905, -7.038], [-6.392, -1.805, -7.022], [-2.554, -0.906, -7.035], [-7.668, 2.711, -7.035], [-6.394, 1.81, -7.014], [-3.831, -1.8, -7.011], [-5.11, 2.708, -7.021], [-7.677, -0.913, -7.014], [-1.275, 5.425, -7.006], [-2.562, 2.706, -7.004], [-1.288, 1.804, -6.987], [-3.837, 1.798, -6.987], [-5.117, -0.004, -5.746], [-7.659, -3.62, -5.749], [-2.556, -0.005, -5.747], [-1.278, 0.891, -5.748], [-5.112, 3.608, -5.74], [-6.393, 0.902, -5.747], [-6.386, -2.714, -5.753], [-3.838, 4.517, -5.747], [-1.28, 4.515, -5.742], [-7.669, -0.001, -5.738], [-2.557, 3.614, -5.732], [-3.835, 0.898, -5.742], [-5.113, -0.908, -4.474], [-7.664, 2.705, -4.475], [-6.386, 1.809, -4.467], [-1.277, 5.423, -4.469], [-3.836, -1.804, -4.468], [-6.386, -1.81, -4.469], [-1.276, 1.8, -4.47], [-2.558, -0.907, -4.477], [-5.108, 2.704, -4.472], [-3.831, 1.805, -4.463], [-2.552, 2.703, -4.467], [-7.667, -0.913, -4.472], [-1.278, 4.517, -3.194], [-1.278, 0.903, -3.194], [-6.387, 0.903, -3.194], [-6.387, -2.71, -3.194], [-3.832, 0.903, -3.194], [-3.832, 4.517, -3.194], [0.0, 0.0, -3.194], [0.0, 3.613, -3.194], [-5.11, 3.613, -3.194], [-5.11, 0.0, -3.194], [-2.555, 3.613, -3.194], [-2.555, 0.0, -3.194], [0.0, 6.323, -1.916], [0.0, 2.71, -1.916], [-5.11, 2.71, -1.916], [-5.11, -0.903, -1.916], [-2.555, 2.71, -1.916], [-2.555, -0.903, -1.916], [-6.387, -1.807, -1.916], [-6.387, 1.807, -1.916], [-3.832, -1.807, -1.916], [-3.832, 1.807, -1.916], [-1.278, 5.42, -1.916], [-1.278, 1.807, -1.916], [-6.387, -2.71, -0.639], [-6.387, 0.903, -0.639], [-3.832, 4.517, -0.639], [-3.832, 0.903, -0.639], [-1.278, 4.517, -0.639], [-1.278, 0.903, -0.639], [-5.11, 0.0, -0.639], [-5.11, 3.613, -0.639], [-2.555, 0.0, -0.639], [-2.555, 3.613, -0.639], [0.0, 0.0, -0.639], [0.0, 3.613, -0.639], [-5.11, -0.903, 0.639], [-5.11, 2.71, 0.639], [-2.555, -0.903, 0.639], [-2.555, 2.71, 0.639], [-7.665, 2.71, 0.639], [-7.665, -0.903, 0.639], [-3.832, 1.807, 0.639], [-3.832, 5.42, 0.639], [-1.278, 1.807, 0.639], [-1.278, 5.42, 0.639], [-6.387, -1.807, 0.639], [-6.387, 1.807, 0.639], [-3.832, 0.903, 1.916], [-3.832, 4.517, 1.916], [-1.278, 0.903, 1.916], [-1.278, 4.517, 1.916], [-6.387, -2.71, 1.916], [-6.387, 0.903, 1.916], [-2.555, 3.613, 1.916], [-2.555, 0.0, 1.916], [0.0, 3.613, 1.916], [0.0, 7.227, 1.916], [-5.11, 0.0, 1.916], [-5.11, 3.613, 1.916], [-2.555, 2.71, 3.194], [-2.555, -0.903, 3.194], [0.0, 2.71, 3.194], [0.0, 6.323, 3.194], [-5.11, -0.903, 3.194], [-5.11, 2.71, 3.194], [-1.278, 5.42, 3.194], [-1.278, 1.807, 3.194], [-6.387, 1.807, 3.194], [-6.387, -1.807, 3.194], [-3.832, 1.807, 3.194], [-3.832, 5.42, 3.194], [-6.387, 0.9, 4.475], [-1.275, 0.897, 4.471], [-5.105, 0.005, 4.461], [-3.834, 4.51, 4.472], [-6.382, -2.716, 4.468], [-1.277, 4.51, 4.47], [-2.554, 0.001, 4.466], [-5.11, 3.611, 4.47], [-3.828, 0.9, 4.464], [-7.658, -3.613, 4.471], [-2.553, 3.611, 4.473], [0.002, 3.614, 4.472], [-5.109, -0.901, 5.738], [-2.548, 2.7, 5.743], [-3.829, 1.804, 5.736], [-1.271, 1.8, 5.74], [0.003, 2.704, 5.743], [-6.384, 1.804, 5.745], [-5.111, 2.706, 5.747], [-3.829, -1.812, 5.749], [-2.554, -0.906, 5.741], [0.007, 6.321, 5.752], [-6.387, -1.81, 5.737], [-1.272, 5.418, 5.744], [-5.106, -0.001, 6.993], [-5.103, 3.618, 7.004], [-2.549, 3.616, 7.007], [0.0, 3.618, 7.005], [-1.278, 0.899, 7.01], [-3.829, 0.899, 7.016], [-6.383, 0.911, 7.021], [-2.552, -0.004, 7.003], [-1.276, 4.514, 7.016], [-6.387, -2.714, 7.029], [-0.002, 0.0, 7.022], [-3.828, 4.504, 7.03], [-1.282, 1.821, 8.27], [-5.104, -0.956, 8.293], [0.0, 2.688, 8.296], [-2.55, 2.702, 8.292], [-3.809, 1.811, 8.296], [-6.4, -1.794, 8.298], [-2.552, -0.944, 8.305], [-6.39, 1.836, 8.316], [-3.821, -1.828, 8.313], [-1.279, 5.405, 8.316], [-5.094, 2.69, 8.34], [-0.019, 6.309, 8.341], [-5.099, 0.09, 9.344], [-5.122, 3.747, 9.415], [-6.356, 0.857, 9.469], [-1.308, 0.904, 9.488], [-2.51, 0.031, 9.479], [0.004, 3.698, 9.499], [-3.791, 0.834, 9.511], [-0.033, 0.107, 9.525], [-6.401, -2.767, 9.516], [-1.281, 4.497, 9.535], [-2.529, 3.637, 9.585], [-3.847, 4.463, 9.621], [-2.399, 1.935, 11.18], [-5.245, 0.627, 11.359], [-1.519, 6.369, 11.523], [-0.007, 3.08, 11.585], [-6.531, 4.028, 11.607], [-4.042, 5.226, 11.661], [-2.06, 4.013, 12.706], [-4.453, 2.768, 12.757], [-7.043, 1.697, 12.784], [-3.405, 0.199, 13.236], [-0.908, 1.267, 13.283], [-5.858, -0.988, 13.362], [-6.439, 3.796, 14.416], [-3.874, 4.974, 14.463], [-1.334, 6.154, 14.459], [-5.387, 1.253, 14.89], [-0.286, 3.626, 14.836], [-2.823, 2.429, 14.862], [-5.846, -1.226, 16.074], [-0.732, 1.17, 16.035], [-3.29, -0.026, 16.029], [-7.356, 2.251, 16.548], [-2.243, 4.653, 16.575], [-4.805, 3.462, 16.553], [-5.264, 0.997, 17.681], [-0.152, 3.406, 17.678], [-2.706, 2.202, 17.674], [-4.2, -1.545, 18.173], [-6.761, -2.755, 18.167], [-1.652, -0.342, 18.174], [-4.659, 3.221, 19.29], [-7.23, 2.018, 19.293], [-2.102, 4.427, 19.318], [-6.186, -0.51, 19.814], [-1.07, 1.898, 19.797], [-3.625, 0.678, 19.789], [-4.087, -1.789, 20.973], [-6.639, -2.977, 20.956], [-1.533, -0.569, 21.013]]}, "structure_relaxed_in_r2scan": {"lattice_angstrom": [[0.0, 7.227, 0.0], [-7.665, -3.613, 0.0], [-2.985, -4.889, 35.814]], "species": ["Ir", "Ir", "Ir", "W", "W", "W", "W", "W", "W", "Ir", "Ir", "Ir", "Ir", "Ir", "Ir", "N", "N", "B", "N", "N", "B", "B", "B", "N", "N", "B", "B", "B", "N", "B", "B", "N", "N", "N", "B", "B", "N", "N", "B", "N", "B", "N", "N", "B", "B", "N", "N", "B", "N", "B", "B", "B", "B", "B", "N", "B", "N", "N", "N", "N", "B", "B", "N", "N", "N", "B", "B", "B", "B", "B", "N", "N", "B", "N", "N", "N", "N", "N", "N", "N", "N", "B", "B", "B", "B", "B", "B", "N", "N", "N", "N", "N", "N", "B", "B", "B", "B", "B", "B", "N", "N", "N", "N", "N", "N", "B", "B", "B", "B", "B", "B", "N", "N", "N", "N", "N", "N", "B", "B", "B", "B", "B", "B", "N", "N", "N", "N", "N", "N", "B", "B", "B", "B", "B", "B", "N", "N", "N", "N", "N", "N", "B", "B", "B", "B", "B", "B", "N", "N", "B", "N", "N", "N", "B", "B", "N", "B", "B", "B", "N", "N", "B", "B", "N", "B", "N", "B", "N", "N", "B", "B", "B", "B", "B", "B", "N", "N", "N", "B", "N", "N", "B", "N", "B", "N", "N", "N", "B", "B", "N", "B", "B", "B", "N", "N", "B", "B", "N", "N", "B", "B", "N", "B", "N", "N", "B", "N", "Ir", "Ir", "Ir", "Ir", "Ir", "Ir", "W", "W", "W", "W", "W", "W", "Ir", "Ir", "Ir", "Ir", "Ir", "Ir", "W", "W", "W", "W", "W", "W", "Ir", "Ir", "Ir", "Ir", "Ir", "Ir", "W", "W", "W", "W", "W", "W", "Ir", "Ir", "Ir"], "cartesian_positions_angstrom": [[-2.595, -0.561, -14.475], [-5.129, -1.758, -14.428], [-0.064, 0.632, -14.436], [-5.617, 3.169, -13.326], [-0.63, 5.421, -13.322], [-3.035, 4.197, -13.246], [-4.397, 0.399, -12.776], [-7.156, -0.938, -12.743], [-2.004, 1.609, -12.733], [-2.458, -0.813, -11.689], [-7.645, -3.313, -11.571], [-6.417, 1.314, -11.614], [-5.002, -1.912, -11.575], [-4.071, 2.622, -11.357], [-1.198, 3.835, -11.24], [-7.673, 2.755, -9.59], [-2.56, -0.965, -9.564], [-1.255, 5.459, -9.553], [-0.046, 2.695, -9.542], [-5.134, -0.981, -9.561], [-6.416, -1.734, -9.542], [-6.393, 1.914, -9.567], [-3.852, -1.709, -9.468], [-5.071, 2.678, -9.482], [-2.538, 2.684, -9.489], [-1.272, 1.939, -9.356], [-3.819, 1.901, -9.366], [-5.136, 0.019, -8.354], [-6.397, -2.717, -8.332], [-7.659, -3.608, -8.335], [-2.55, -0.01, -8.334], [-6.4, 0.908, -8.34], [-1.282, 0.88, -8.307], [-3.83, 4.505, -8.315], [-5.108, 3.637, -8.319], [-7.666, 0.021, -8.312], [-1.264, 4.518, -8.285], [-3.828, 0.86, -8.312], [-2.543, 3.649, -8.285], [-5.109, -0.902, -7.043], [-6.389, -1.803, -7.036], [-2.548, -0.905, -7.029], [-7.662, 2.715, -7.036], [-6.387, 1.811, -7.037], [-3.829, -1.801, -7.023], [-5.11, 2.713, -7.026], [-7.665, -0.901, -7.023], [-1.268, 5.425, -7.018], [-2.561, 2.72, -7.01], [-1.283, 1.822, -6.997], [-3.835, 1.813, -6.997], [-5.116, -0.004, -5.758], [-7.661, -3.623, -5.758], [-2.559, -0.007, -5.753], [-1.279, 0.896, -5.749], [-5.114, 3.603, -5.749], [-6.388, 0.903, -5.753], [-6.387, -2.715, -5.755], [-3.84, 4.512, -5.747], [-1.276, 4.515, -5.738], [-7.664, -0.002, -5.75], [-2.557, 3.616, -5.738], [-3.836, 0.898, -5.745], [-5.112, -0.902, -4.473], [-7.665, 2.71, -4.471], [-6.387, 1.805, -4.47], [-1.28, 5.421, -4.468], [-3.839, -1.81, -4.472], [-6.387, -1.81, -4.474], [-1.278, 1.804, -4.467], [-2.562, -0.905, -4.471], [-5.108, 2.708, -4.467], [-3.832, 1.806, -4.465], [-2.554, 2.71, -4.466], [-7.666, -0.904, -4.472], [-1.278, 4.517, -3.194], [-1.278, 0.903, -3.194], [-6.387, 0.903, -3.194], [-6.387, -2.71, -3.194], [-3.832, 0.903, -3.194], [-3.832, 4.517, -3.194], [0.0, 0.0, -3.194], [0.0, 3.613, -3.194], [-5.11, 3.613, -3.194], [-5.11, 0.0, -3.194], [-2.555, 3.613, -3.194], [-2.555, 0.0, -3.194], [0.0, 6.323, -1.916], [0.0, 2.71, -1.916], [-5.11, 2.71, -1.916], [-5.11, -0.903, -1.916], [-2.555, 2.71, -1.916], [-2.555, -0.903, -1.916], [-6.387, -1.807, -1.916], [-6.387, 1.807, -1.916], [-3.832, -1.807, -1.916], [-3.832, 1.807, -1.916], [-1.278, 5.42, -1.916], [-1.278, 1.807, -1.916], [-6.387, -2.71, -0.639], [-6.387, 0.903, -0.639], [-3.832, 4.517, -0.639], [-3.832, 0.903, -0.639], [-1.278, 4.517, -0.639], [-1.278, 0.903, -0.639], [-5.11, 0.0, -0.639], [-5.11, 3.613, -0.639], [-2.555, 0.0, -0.639], [-2.555, 3.613, -0.639], [0.0, 0.0, -0.639], [0.0, 3.613, -0.639], [-5.11, -0.903, 0.639], [-5.11, 2.71, 0.639], [-2.555, -0.903, 0.639], [-2.555, 2.71, 0.639], [-7.665, 2.71, 0.639], [-7.665, -0.903, 0.639], [-3.832, 1.807, 0.639], [-3.832, 5.42, 0.639], [-1.278, 1.807, 0.639], [-1.278, 5.42, 0.639], [-6.387, -1.807, 0.639], [-6.387, 1.807, 0.639], [-3.832, 0.903, 1.916], [-3.832, 4.517, 1.916], [-1.278, 0.903, 1.916], [-1.278, 4.517, 1.916], [-6.387, -2.71, 1.916], [-6.387, 0.903, 1.916], [-2.555, 3.613, 1.916], [-2.555, 0.0, 1.916], [0.0, 3.613, 1.916], [0.0, 7.227, 1.916], [-5.11, 0.0, 1.916], [-5.11, 3.613, 1.916], [-2.555, 2.71, 3.194], [-2.555, -0.903, 3.194], [0.0, 2.71, 3.194], [0.0, 6.323, 3.194], [-5.11, -0.903, 3.194], [-5.11, 2.71, 3.194], [-1.278, 5.42, 3.194], [-1.278, 1.807, 3.194], [-6.387, 1.807, 3.194], [-6.387, -1.807, 3.194], [-3.832, 1.807, 3.194], [-3.832, 5.42, 3.194], [-6.384, 0.902, 4.469], [-1.275, 0.902, 4.472], [-5.11, 0.0, 4.462], [-3.838, 4.519, 4.473], [-6.39, -2.71, 4.471], [-1.28, 4.516, 4.475], [-2.553, -0.0, 4.467], [-5.114, 3.615, 4.467], [-3.833, 0.899, 4.461], [-7.664, -3.618, 4.474], [-2.56, 3.612, 4.471], [0.0, 3.613, 4.47], [-5.112, -0.898, 5.74], [-2.549, 2.709, 5.747], [-3.829, 1.806, 5.739], [-1.274, 1.802, 5.748], [0.002, 2.71, 5.748], [-6.392, 1.809, 5.746], [-5.112, 2.712, 5.746], [-3.835, -1.806, 5.753], [-2.563, -0.9, 5.748], [-0.002, 6.327, 5.761], [-6.39, -1.807, 5.75], [-1.279, 5.423, 5.756], [-5.113, 0.007, 7.003], [-5.104, 3.629, 7.008], [-2.55, 3.622, 7.029], [0.002, 3.62, 7.029], [-1.279, 0.906, 7.016], [-3.836, 0.904, 7.012], [-6.387, 0.917, 7.017], [-2.555, 0.002, 7.024], [-1.272, 4.521, 7.026], [-6.39, -2.71, 7.034], [-0.005, 0.005, 7.041], [-3.826, 4.518, 7.026], [-1.291, 1.836, 8.29], [-5.097, -0.947, 8.298], [-0.006, 2.702, 8.312], [-2.552, 2.724, 8.299], [-3.804, 1.825, 8.305], [-6.404, -1.788, 8.328], [-2.553, -0.939, 8.311], [-6.394, 1.838, 8.328], [-3.818, -1.825, 8.335], [-1.279, 5.411, 8.344], [-5.102, 2.705, 8.323], [-0.018, 6.319, 8.342], [-5.085, 0.09, 9.352], [-5.112, 3.751, 9.404], [-6.344, 0.846, 9.472], [-1.319, 0.924, 9.492], [-2.52, 0.026, 9.498], [0.01, 3.69, 9.53], [-3.798, 0.856, 9.511], [-0.05, 0.093, 9.55], [-6.405, -2.788, 9.554], [-1.279, 4.513, 9.58], [-2.536, 3.646, 9.612], [-3.855, 4.48, 9.624], [-2.374, 1.89, 11.181], [-5.279, 0.658, 11.378], [-1.544, 6.336, 11.507], [-0.009, 3.088, 11.604], [-6.511, 4.014, 11.643], [-4.04, 5.21, 11.689], [-2.072, 4.012, 12.71], [-4.427, 2.756, 12.744], [-7.058, 1.716, 12.794], [-3.411, 0.185, 13.245], [-0.896, 1.212, 13.285], [-5.837, -1.021, 13.347], [-6.42, 3.779, 14.443], [-3.858, 4.969, 14.466], [-1.334, 6.14, 14.466], [-5.389, 1.266, 14.87], [-0.28, 3.635, 14.82], [-2.822, 2.442, 14.841], [-5.861, -1.196, 16.025], [-0.722, 1.202, 16.008], [-3.293, 0.016, 15.981], [-7.348, 2.252, 16.552], [-2.226, 4.651, 16.589], [-4.79, 3.477, 16.561], [-5.25, 1.015, 17.671], [-0.139, 3.422, 17.67], [-2.698, 2.221, 17.671], [-4.201, -1.51, 18.145], [-6.76, -2.715, 18.137], [-1.65, -0.304, 18.139], [-4.662, 3.259, 19.241], [-7.23, 2.076, 19.242], [-2.102, 4.478, 19.271], [-6.163, -0.49, 19.818], [-1.067, 1.916, 19.796], [-3.599, 0.697, 19.796], [-4.07, -1.749, 20.955], [-6.629, -2.928, 20.945], [-1.517, -0.525, 21.001]]}}], "notes_on_the_results": {"notes": ["the search could add or remove atoms at the chemical potentials given, as if from a reservoir, and the interface energy includes what that gained; had the two crystals been their only source, with pure elements left over, the same cells would give 4.37 J/m², or less if those elements reacted in turn"]}, "run_times": ["structure search with the learned potential PET-MAD, 5 runs (164 to 246 atoms): 811 to 1,292 s each on 16 vCPUs (AMD EPYC).", "r²SCAN relaxation in our DFT code, 3 runs (240 to 246 atoms): 570 to 2,328 s each on 16 vCPUs (Intel Xeon).", "r²SCAN single point in our DFT code (240 atoms): 2,381 s on 16 vCPUs (Intel Xeon).", "r²SCAN single point in our DFT code, 2 runs (240 to 246 atoms): 216 to 436 s each on 16 vCPUs (Intel Xeon)."]}